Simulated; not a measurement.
{"material": "amorphous Si₅₃N₃₀H₁₇ at 2.178 g/cm³", "nominal_atomic_percent": {"H": 17.0, "N": 30.0, "Si": 53.0}, "how_its_cells_were_made": "Learned potentials (NEPs) cooled 6 melts of about 114 atoms (starting temperature 3100 to 3700 K) at 6.8 to 110 K/ps, at the stated density. Of several coolings of each, the amorphous one of lowest energy was annealed by the learned potential PET-MAD. The amorphous ones were 6 from NEP89. VASP, in r²SCAN+rVV10 without spin, then relaxed each glass's atoms at 0 K. Springs hindered gas molecules from forming while it was hot. The density is an input. So fast a quench leaves far more dangling bonds than a real film has, and the composition may really crystallise or unmix.", "cell": "Number 1 of 6. One cell's values scatter about the glass's.", "atoms_in_the_cell": {"H": 19, "N": 33, "Si": 59}, "structure": {"method": "A learned potential's quench, last relaxed in r²SCAN+rVV10 by our DFT code.", "cubic_cell_side_angstrom": 11.77, "positions_angstrom": {"H": [[8.08, 5.77, 10.39], [4.41, 1.55, 8.49], [10.89, 6.81, 1.55], [4.27, 4.77, 8.57], [2.51, 1.39, 6.23], [7.47, 3.8, 5.48], [5.92, 4.35, 4.71], [7.78, 5.4, 8.1], [10.38, 10.87, 10.83], [7.78, 2.81, 9.56], [2.56, 3.29, 6.84], [0.16, 11.13, 9.2], [11.23, 0.29, 7.37], [8.51, 7.32, 0.41], [9.4, 5.05, 0.52], [3.52, 6.0, 6.61], [9.11, 11.14, 6.53], [6.78, 5.58, 2.28], [2.59, 7.78, 7.76]], "N": [[4.84, 8.9, 4.76], [6.8, 11.61, 11.14], [5.39, 6.92, 0.53], [2.1, 3.55, 1.34], [3.92, 6.36, 5.75], [3.53, 2.17, 3.24], [2.49, 11.38, 4.33], [10.77, 4.08, 8.85], [11.73, 3.65, 6.48], [4.19, 7.89, 9.88], [3.28, 3.11, 10.49], [9.1, 2.64, 7.23], [3.69, 0.92, 8.85], [5.05, 4.22, 4.21], [6.64, 10.5, 6.2], [2.63, 10.13, 9.06], [1.09, 2.17, 8.81], [3.86, 10.92, 6.68], [4.72, 4.15, 1.47], [1.67, 4.86, 8.71], [0.68, 2.56, 3.74], [3.42, 5.42, 11.06], [5.12, 0.04, 4.3], [6.34, 2.11, 2.86], [4.45, 6.6, 3.11], [7.58, 1.19, 5.36], [7.59, 0.52, 8.31], [9.79, 3.09, 4.57], [10.06, 1.55, 9.73], [5.4, 10.38, 9.08], [0.21, 3.77, 10.87], [2.36, 4.73, 3.95], [5.49, 8.2, 7.36]], "Si": [[11.5, 1.23, 3.03], [1.31, 3.48, 7.62], [0.36, 5.98, 1.69], [9.81, 7.72, 8.28], [4.96, 3.11, 2.91], [2.17, 3.22, 3.08], [8.03, 0.48, 0.48], [10.9, 6.99, 10.17], [5.56, 8.59, 9.03], [0.45, 3.71, 0.77], [2.66, 8.38, 9.12], [0.02, 1.33, 0.8], [1.24, 10.55, 10.04], [1.89, 0.37, 11.58], [7.94, 8.98, 9.09], [5.37, 5.76, 1.85], [2.63, 9.31, 2.06], [11.14, 11.01, 4.28], [2.42, 11.69, 6.05], [2.51, 1.72, 9.82], [5.82, 10.74, 0.59], [3.41, 3.96, 0.28], [0.77, 7.92, 4.93], [3.94, 11.05, 8.42], [11.38, 2.66, 9.64], [3.93, 7.01, 11.36], [0.15, 11.06, 6.51], [7.08, 8.94, 6.89], [9.0, 7.09, 3.59], [11.5, 3.65, 4.77], [9.08, 6.19, 11.4], [3.87, 5.47, 4.3], [8.43, 2.68, 5.65], [7.75, 11.74, 6.61], [3.58, 11.27, 1.2], [9.5, 2.35, 3.01], [10.2, 4.03, 7.28], [5.17, 7.53, 5.84], [0.81, 5.67, 3.98], [10.34, 8.76, 4.52], [1.43, 10.04, 3.86], [7.53, 10.96, 2.36], [1.97, 7.56, 0.76], [0.88, 8.36, 10.67], [5.99, 8.46, 1.17], [3.18, 4.6, 9.57], [10.08, 0.53, 11.17], [7.51, 7.14, 5.45], [4.5, 8.37, 3.13], [3.68, 0.43, 3.39], [6.67, 0.74, 3.9], [8.61, 1.9, 8.74], [5.06, 10.52, 5.48], [11.19, 8.81, 6.7], [0.2, 5.04, 9.66], [6.94, 11.1, 9.46], [7.66, 2.49, 1.7], [8.75, 5.96, 7.1], [7.75, 8.66, 2.56]]}}, "density": {"method": "It's an input.", "g_per_cm3": 2.18}, "pressure": {"method": "The static pressure at that density, in r²SCAN+rVV10 by our DFT code.", "known_error": "It was within 1.5 GPa of VASP's in 19 films. It depends on the quench, and isn't a prediction of a deposited film's stress.", "gpa": -1.1}, "thermal_conductivity": {"method": "Calculated by the harmonic theory of Allen and Feldman, in r²SCAN+rVV10 without spin, by our plane-wave PAW DFT code. That relaxed the cell's atoms again at its volume, to 0.003 eV/Å, and found its force constants by perturbation theory, at 500 eV and the k-point (¼, ¼, ¼). They were interpolated to 4×4×4 wavevectors, with the long-ranged forces of the Born charges. A mode's diffusivity sums its couplings to the others by the heat flux, and we gave that sum's delta function a Gaussian's standard deviation of 1.4 meV, which is four spacings of the lower half of the modes. The modes have Bose–Einstein statistics, and the structure is frozen at every temperature. Anharmonicity, the long free paths of sound waves, any electrons' heat and a film's interfaces are left out.", "known_error": "It failed its check, and can read far too low. For 17 films of silicon nitride, silicon and carbon at room temperature, it gave a median 0.7 of the measured value, and 0.4 to 1.0 for eight in ten. It told them apart no better than one constant does. Hydrogenated silicon came out at a third of the measured value, and a bulk diamond-like carbon at under a tenth. Three carbon films read 0.8 to 1.5 at room temperature, and 0.4 to 0.9 at 100 K.", "cautions": ["Some of these results are doubtful; see the notes after them."], "at_300_k_w_per_m_k": 0.701, "along_x_y_and_z_at_300_k_w_per_m_k": [0.61, 0.747, 0.745], "by_temperature_w_per_m_k": {"100 K": 0.344, "150 K": 0.488, "200 K": 0.586, "250 K": 0.653, "300 K": 0.701, "400 K": 0.762, "500 K": 0.797, "600 K": 0.818}, "notes_on_the_results": {"cautions": ["In this cell, halving or doubling the Gaussian changes the value at 100 K by 12%."]}}, "dielectric_response": {"method": "Perturbation theory in r²SCAN+rVV10 by our DFT code, on a shifted 2×2×2 mesh, with the ions' part from the harmonic modes at Γ. One soft mode can dominate that part in a cell.", "known_error": "These weren't checked against measurements, and defect levels in a quenched cell's gap can inflate them. In 16 cells the electronic constant was a median 7% above that of a method in VASP, and the static one 11%.", "electronic_dielectric_constant": 6.46, "static_dielectric_constant": 8.85, "mean_born_charges_e": {"H": -0.36, "N": -2.74, "Si": 1.65}}, "run_times": ["r²SCAN+rVV10 relaxation, perturbation theory with a field and Allen–Feldman sums in our DFT code (111 atoms): 750 s on 16 vCPUs (AMD EPYC)."]}